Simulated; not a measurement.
{"series": "Core levels after a step on hydroxylated α-Al₂O₃(0001), with 15.3 bridging OH per nm²: first MCl₅ binds at O–H and loses Cl as HCl; and in this step the grafted group loses Cl as HCl to another O–H", "what_changes": "the central atom M", "about": "These values are gathered from the members' own records, and the series may have further members that aren't given here. A pair of members is compared in the methods that have both. The methods disagree on it if two put it in opposite orders, each by more than any stated margin, and it's otherwise too close to tell if one is within that margin. Signs are counted likewise. A percentage is null where the mean size is within the margin. Agreement between methods doesn't show that they're right.", "quantities": [{"quantity": "Cl 2p3/2 binding energy from the clean face's vacuum level, in eV", "methods_and_checks": ["Plane-wave PAW DFT in VASP 6.6.1, as the difference of total energies with and without a core hole, corrected on a surface for the hole's periodic images. Each functional takes the same structure, which r²SCAN+rVV10 in our DFT code relaxed, mostly from a learned potential's proposal. Each element's binding energies are tied to one measured line, so the functionals' agreement on their size shows little, and it's their changes between members that test them. The runs have a frozen core, and on our test molecules r²SCAN's 2p shifts of Al, Si, P and S were on average 6 to 7% larger than all-electron PySCF's, by up to 0.6 eV, and some metals' were off by as large a share or more. A small shift whose initial- and final-state parts nearly cancel can be off by a larger one. A member with unlike atoms of an element gives the sort that its note names. Unless the quantity names an element, that atom can be of another element from one member to the next, as the one that binds comes first. Outside metals each face has its own zero, its vacuum level, so a change of binding energy between faces includes that of their potentials, and spectra wouldn't show it as it stands. Members can differ in their site and coverage, and their own records have the known errors."], "members": [{"member": "Ta", "note": "2p3/2 of Cl in Cl3Ta, bonded to Ta; the mean of 2 at 202.59 and 1 at 203.25 in r²SCAN; its own record has a doubt; its sort is unchecked against measurements", "r²SCAN": 202.81, "HSE06": 202.84, "PBEsol": 202.82}, {"member": "W", "note": "2p3/2 of Cl in Cl3W, bonded to W; its own record has a doubt; its sort is unchecked against measurements. Its energy was slow to settle, probably as electrons drifted into a level that the hole pulls down, so every functional's value may include some or all of that transfer.", "r²SCAN": 202.33, "HSE06": 202.36, "PBEsol": 202.38}], "agreement": {"margin": 0.1, "all methods": {"on_each_member's_sign": {"agree": 2, "disagree": 0}, "on_each_pair's_order": {"agree": 1, "disagree": 0}}, "HSE06 against r²SCAN": {"on_each_member's_sign": {"agree": 2, "disagree": 0}, "on_each_pair's_order": {"agree": 1, "disagree": 0}, "mean_difference": 0.03, "mean_absolute_difference_as_percent_of_the_mean_size": 0.0, "mean_absolute_difference_in_changes_between_members_as_percent_of_their_mean_size": 0.0}, "PBEsol against r²SCAN": {"on_each_member's_sign": {"agree": 2, "disagree": 0}, "on_each_pair's_order": {"agree": 1, "disagree": 0}, "mean_difference": 0.03, "mean_absolute_difference_as_percent_of_the_mean_size": 0.0, "mean_absolute_difference_in_changes_between_members_as_percent_of_their_mean_size": 8.3}}}, {"quantity": "shift from the substrate's own line, of a surface atom that the species has changed, in eV", "methods_and_checks": ["Plane-wave PAW DFT in VASP 6.6.1, as the difference of total energies with and without a core hole, corrected on a surface for the hole's periodic images. Each functional takes the same structure, which r²SCAN+rVV10 in our DFT code relaxed, mostly from a learned potential's proposal. Each element's binding energies are tied to one measured line, so the functionals' agreement on their size shows little, and it's their changes between members that test them. The runs have a frozen core, and on our test molecules r²SCAN's 2p shifts of Al, Si, P and S were on average 6 to 7% larger than all-electron PySCF's, by up to 0.6 eV, and some metals' were off by as large a share or more. A small shift whose initial- and final-state parts nearly cancel can be off by a larger one. A member with unlike atoms of an element gives the sort that its note names. Unless the quantity names an element, that atom can be of another element from one member to the next, as the one that binds comes first. Outside metals each face has its own zero, its vacuum level, so a change of binding energy between faces includes that of their potentials, and spectra wouldn't show it as it stands. Members can differ in their site and coverage, and their own records have the known errors."], "members": [{"member": "Ta", "note": "1s of surface O bonded to 2 Al, and to Ta of the species; its own record has a doubt; its sort is unchecked against measurements", "r²SCAN": 0.28, "HSE06": 0.32, "PBEsol": 0.26}, {"member": "W", "note": "1s of surface O bonded to 2 Al, and to W of the species; the mean of 1 at 0.05 and 1 at 0.75 in r²SCAN; its own record has a doubt; its sort is unchecked against measurements. At least one line's energy was slow to settle, probably as electrons drifted into a level that the hole pulls down, so every functional's value may include some or all of that transfer.", "HSE06": 0.44}]}]}